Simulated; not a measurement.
{"subject": "Diffusion of one Pt adatom on Ti(0001)", "series": ["Adatoms on Ti(0001), in which the adatom changes", "Pt adatoms on metals' close-packed faces, in which the substrate's metal changes"], "substrate": "The cell has Ti₆₄ and one adatom, in 11.60 × 11.60 Å at 60°, and is 22.2 Å high. It was cut from the hcp crystal (a = 2.901 Å in PBEsol, and r²SCAN+rVV10's c/a of 1.580), with close-packed rows along x, and its lowest 32 atoms are held. In PBEsol the slab's moments of over 0.3 μB are all parallel. The clean slab was relaxed in each semilocal method, also from one random shake, which found nothing lower by over 0.02 eV. No other reconstruction was tried, whatever the real face does.", "method": {"PBEsol": "Plane-wave PAW in the DFT code, with a cutoff of 420 eV (the middle of a smooth one), 3 × 3 k-points centred on Γ, Gaussian smearing of 0.15 eV extrapolated to zero, and a dipole correction. Spin is collinear, with a free moment. Each site and saddle is converged to 0.03 eV/Å on DFT's own forces, and each saddle's DFT curvature along its path is negative or nearly zero, unless a doubt says otherwise. Forces had an SCF tolerance of 1e-6 eV an atom, which is looser than the default. Each energy had the default, and the program's search for lower electronic states. In a magnetic slab that search keeps the order of the slab's moments.", "r²SCAN+rVV10": "Converged in the same way at its own lattice constant (+0.9%), with a cutoff of 570 eV. Its points began at PBEsol's, and it had no search of its own for other sites or paths.", "RPBE": "Converged in the same way at its own lattice constant (+2.3%), with a cutoff of 420 eV. Its points began at PBEsol's, and it had no search of its own for other sites or paths.", "search": "The learned potential PET-MAD-S v1.6.0 and then PET-OMAD-S v1.0.0, corrected to this case's 9 PBEsol points, proposed the structures. From 6 unlike places it found 1 site and traced 1 path between sites, and 1 exchange with one surface atom, of which DFT followed the lowest if it came within about 0.6 eV of the hops. Every energy here is DFT's, but which sites a saddle joins, and the stability of each point in other directions, rest on that corrected potential. An exchange that DFT didn't follow can still end far below the adatom's lowest site.", "left_out": "The energies have no zero-point or thermal part, and no spin–orbit coupling. The cell is neutral, and the surface has no defects but those named."}, "known_errors": ["Against 87 measured barriers on flat faces, mostly of metals, r²SCAN+rVV10's median error is 26% (0.08 eV), more often too high than too low, which misses our mark of 20%. Between cases that share an adatom or a substrate and differ by over 0.1 eV, it has the right order in 169 of 186 pairs, with a mean error of 47% of the mean difference. The measurements have errors too, and those of different laboratories sometimes differ severalfold. On the 67 that all three have, the median errors are 25% in r²SCAN+rVV10, 26% in PBEsol and 19% in RPBE.", "Against 26 measured adsorption energies of metal atoms, nearly all on metals, r²SCAN+rVV10's median error is 26% (0.53 eV; always guessing the measured median gives 15%), and it binds too strongly in 21. That misses our mark of 10%.", "A harder search from other starts, begun on another potential, was made for 24 random cases of this sort. It changed none of 31 barriers by over 0.03 eV, and 2 more had a value in only one of the searches. Rearranged structures are only met by chance, and it met one over 0.1 eV below the usual search's lowest in 1 of those cases. In one its lowest site was 1.6 eV (20%) higher.", "In 15 random cases on flat metals, two more layers with a finer k-mesh and more vacuum changed barriers by a mean of 0.01 eV (2% of their mean size) and at most 0.03 eV, and adsorption energies by a mean of 0.04 eV (1% or less of their mean size) and at most 0.14 eV. In 1 case the larger cell gave no barrier. In one more the two cells' lowest sites were unlike structures, 2.8 eV apart.", "In 11 random cases on flat metals, a wider cell changed barriers by a mean of 0.01 eV (3% of their mean size) and at most 0.07 eV, and adsorption energies by a mean of 0.04 eV (1% of their mean size) and at most 0.11 eV. In one more the two cells' lowest sites were unlike structures, 1.1 eV apart."], "meanings": "An adsorption energy is from the clean slab and the free atom, and is negative where the atom binds. A barrier for hopping is the highest saddle on the lowest route that was found from the adatom's lowest site to a copy of it, less that site's energy. A structure counts as rearranged, and not as a site, if an atom of the slab has left its place, or if the adatom lies over 2 Å below where it would touch the slab from above (by covalent radii).", "doubts": ["Some of these results are doubtful; see the notes after them."], "energies_eV": {"barrier for hopping, in the easiest direction": {"PBEsol": 0.273, "r²SCAN+rVV10": 0.186, "RPBE": 0.239}, "adsorption energy": {"PBEsol": -7.909, "r²SCAN+rVV10": -7.199, "RPBE": -6.574}}, "agreement_between_methods": ["The barrier for hopping spans 0.087 eV among these 3 methods, or 37% of their mean size.", "The adsorption energy spans 1.335 eV among these 3 methods, or 18% of their mean size.", "They agree on the sign of each energy that more than one of them gives."], "rates_per_second": {"about": "At 25, 100, 250 and 400 °C, for crossing one copy of that saddle from the site that its barrier counts from, by transition-state theory with no tunnelling or recrossing. Every method takes PBEsol's prefactors, which treat the adatom alone, on a held slab, as a quantum harmonic oscillator. The prefactors haven't been checked against measurements, and an error of 0.1 eV in a barrier changes a rate 49-fold at 25 °C and 5.6-fold at 400 °C.", "hopping, in the easiest direction": {"prefactor": "2.3e12, 2.3e12, 2.3e12, 2.3e12 (from vibrations of 2.1, 2.1 and 4.4 THz at the site, and 2.0 and 4.3 THz across the saddle)", "PBEsol": "5.6e7, 4.7e8, 5.4e9, 2.1e10", "r²SCAN+rVV10": "1.7e9, 7.1e9, 3.7e10, 9.3e10", "RPBE": "2.1e8, 1.4e9, 1.1e10, 3.7e10", "fastest_over_slowest": "30, 15, 6.9, 4.5"}}, "routes_in_PBEsol": {"barrier for hopping, in the easiest direction": "Routes of this height span the whole plane. On the corrected potential one of them has 1 move, of 2.9 Å, and advances by (-1.4, -2.5) Å."}, "sites_and_saddles_in_PBEsol": {"lowest site": {"place": "an fcc hollow (above no atom of the second layer)", "nearest_neighbours_A": "2 Ti at 2.44, 1 Ti at 2.45", "height_over_the_clean_slab's_outermost_atom_A": 1.72, "most_displaced_atom_of_the_slab": "Ti, by 0.11 Å", "adatom's_Hirshfeld_moment_muB_along_the_top_layer's": 0.0, "change_in_the_work_function_eV": -0.04, "atoms_around_the_adatom_A": "Pt 0.00 0.00 0.00; Ti -1.47 0.85 -1.76; Ti 0.01 -1.70 -1.75; Ti 1.48 0.85 -1.75; Ti -2.85 -1.65 -1.64; Ti 0.01 3.30 -1.64; Ti 2.87 -1.65 -1.64"}, "saddle of the hop": {"energy_over_the_lowest_site_eV": 0.273, "place": "an hcp hollow (above an atom of the second layer)", "nearest_neighbours_A": "1 Ti at 2.43, 2 Ti at 2.47", "height_over_the_clean_slab's_outermost_atom_A": 1.76, "most_displaced_atom_of_the_slab": "Ti, by 0.09 Å", "adatom's_Hirshfeld_moment_muB_along_the_top_layer's": 0.01, "change_in_the_work_function_eV": -0.02, "adatom's_rough_share_of_the_motion_along_the_path": 0.63, "atoms_around_the_adatom_A": "Pt 0.00 0.00 0.00; Ti 1.38 -0.79 -1.84; Ti -1.58 -0.75 -1.75; Ti -0.13 1.75 -1.75; Ti -0.11 -3.28 -1.70; Ti 2.79 1.75 -1.70; Ti -3.05 1.76 -1.73; Ti -0.13 0.08 -3.96"}}, "clean_surface": {"work_function_eV": {"PBEsol": 4.47, "r²SCAN+rVV10": 4.04, "RPBE": 4.0}, "top_layer's_d_band_centre_from_the_Fermi_level_eV": {"PBEsol": {"Ti": 1.05}}, "largest_Hirshfeld_moment_of_an_atom_muB": {"PBEsol": 0.77, "r²SCAN+rVV10": 1.68, "RPBE": 1.19}}, "free_atom": {"moment_muB": {"PBEsol": 2.0, "r²SCAN+rVV10": 2.0, "RPBE": 2.0}, "has_fractional_occupations_in": ["PBEsol"]}, "notes_on_the_results": {"doubts": ["For the lowest site, saddle of the hop and clean slab, the program warned in PBEsol that it couldn't confirm the electronic state as the lowest."]}, "run_times": ["r²SCAN+rVV10 relaxation of a bulk metal in the DFT code (2 atoms): 12 s on 8 vCPUs (AMD EPYC).", "r²SCAN+rVV10 relaxation of a clean slab (64 atoms): 1,138 s on 16 vCPUs (AMD EPYC).", "PBEsol relaxation of a bulk metal in the DFT code (2 atoms): 9 s on 8 vCPUs (AMD EPYC).", "PBEsol relaxation of a clean slab, 2 runs (64 atoms): 132 to 874 s each on 16 vCPUs (AMD EPYC).", "search for sites and paths on the learned potential PET-MAD-S v1.6.0 (65 atoms): 310 s on 8 vCPUs (AMD EPYC).", "PBEsol single points that steer the search in the DFT code, 2 runs (65 atoms): 340 to 432 s each on 16 vCPUs (Intel Xeon, Intel Xeon 6975P-C).", "search for sites and paths on the learned potential PET-OMAD-S v1.0.0, corrected to the DFT points so far, 2 runs (65 atoms): 136 to 219 s each on 8 vCPUs (AMD EPYC).", "PBEsol points that settle a minimum, and its search for lower states, in the DFT code (65 atoms): 955 s on 16 vCPUs (AMD EPYC).", "PBEsol points that settle a saddle, and its search for lower states, in the DFT code (65 atoms): 2,226 s on 16 vCPUs (Intel Xeon).", "PBEsol single point of a clean slab, with the search for lower states, in the DFT code (64 atoms): 888 s on 16 vCPUs (AMD EPYC).", "PBEsol states of a free atom in the DFT code (1 atoms): 16 s on 8 vCPUs (AMD EPYC).", "PBEsol single points for the adatom's vibrations in the DFT code, 2 runs (65 atoms): 429 to 816 s each on 16 vCPUs (Intel Xeon).", "r²SCAN+rVV10 single point of a clean slab, with the search for lower states, in the DFT code (64 atoms): 842 s on 16 vCPUs (Intel Xeon).", "r²SCAN+rVV10 states of a free atom in the DFT code (1 atoms): 323 s on 8 vCPUs (AMD EPYC).", "r²SCAN+rVV10 points that settle a minimum, and its search for lower states, in the DFT code (65 atoms): 1,079 s on 16 vCPUs (Intel Xeon).", "r²SCAN+rVV10 points that settle a saddle, and its search for lower states, in the DFT code (65 atoms): 1,260 s on 16 vCPUs (AMD EPYC).", "RPBE relaxation of a bulk metal in the DFT code (2 atoms): 9 s on 8 vCPUs (AMD EPYC).", "RPBE relaxation of a clean slab, 2 runs (64 atoms): 93 to 278 s each on 16 vCPUs (AMD EPYC).", "RPBE single point of a clean slab, with the search for lower states, in the DFT code (64 atoms): 273 s on 16 vCPUs (AMD EPYC).", "RPBE states of a free atom in the DFT code (1 atoms): 24 s on 8 vCPUs (AMD EPYC).", "RPBE points that settle a minimum, and its search for lower states, in the DFT code (65 atoms): 560 s on 16 vCPUs (AMD EPYC).", "RPBE points that settle a saddle, and its search for lower states, in the DFT code (65 atoms): 595 s on 16 vCPUs (AMD EPYC)."]}